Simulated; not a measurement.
{"formula": "SrGe(PO4)2", "space_group": "C2/c", "property": "refractive index and optical absorption", "method": {"name": "r²SCAN by independent particles, moved to HSE06's gap, without excitons, local fields, phonons or spin–orbit coupling", "program": "dft", "known_error": "In our tests on 54 crystals with direct gaps over 1.2 eV, it missed the refractive index measured below the gap by 3% on average, while Abbe numbers were about a quarter too high, and absorption near the edge was often only half the measured."}, "notes": ["The onsets share the error of HSE06's gap. In our tests on 19 crystals other than halides to which it gave over 6 eV, HSE06 missed the measured gap, mostly an edge of absorption, by 0.65 eV on average, and was usually too narrow.", "The remaining notes are on the crystal's structure and ground state.", "The gap in r²SCAN is typically 20 to 30% too narrow, by our tests."], "structure": {"cell": {"a": 16.241, "b": 5.077, "c": 7.898, "beta": 115.28}, "sites": [["Sr", "4e", 0, 0.6979, 0.25], ["Ge", "4c", 0.25, 0.25, 0], ["P", "8f", 0.1473, 0.2411, 0.263], ["O", "8f", 0.0524, 0.2731, 0.1097], ["O", "8f", 0.1505, 0.0219, 0.8683], ["O", "8f", 0.1645, 0.4723, 0.404], ["O", "8f", 0.2252, 0.2345, 0.2043]], "relaxed_in": "r²SCAN", "starting_structure": "a measured one from the Crystallography Open Database"}, "values": {"refractive_index_at_long_wavelengths": 1.65, "electronic_permittivity": 2.73, "refractive_index_at_589_nm": 1.66, "refractive_index_at_589_nm_by_polarisation": {"at 10° from c": 1.65, "along b": 1.66, "at 35° from a": 1.68}, "birefringence_at_long_wavelengths": 0.031, "birefringence_at_589_nm": 0.032, "abbe_number": 77, "onset_of_direct_absorption_at_1_per_μm_eV": 7.11, "onset_above_band_gap_eV": 0.61, "onset_of_direct_absorption_at_10_per_μm_eV": 7.72, "direct_absorption_at_589_nm_per_μm": 0, "efficiency_of_an_ideal_solar_cell_0.5_μm_thick_by_direct_absorption_percent": 0.0}, "ground_state": {"method": "r²SCAN", "program": "dft", "energy_above_hull_meV_per_atom": 0, "magnetic_order": "none"}, "notes_on_the_results": {"notes": ["Every transition is moved up by 1.23 eV, which makes the least direct gap 6.71 eV, as in HSE06. The band gap in HSE06 is 6.50 eV, and without phonons nothing is absorbed between the two.", "The transition across r²SCAN's least direct gap, at Γ, is weak: its Kane energy 2|p|²/m is 0.10 eV, as a mean over polarisations. That is summed over the 2 transitions within about 0.03 eV of the lowest. The first transition at that point whose mean Kane energy is 1 eV or more lies 1.10 eV higher.", "Direct absorption that is under 1 per μm, but can still matter in a thick piece, begins at the least direct gap of 6.71 eV.", "Some polarisation reaches 1 per μm at 7.03 eV, and at 7.59 eV all of them do, a spread of 0.56 eV. The first polarisation lies at 39° from c and the last at 10° from a, 85° apart.", "Up to 14 eV, the mean ε₂, smoothed, has peaks of 1.2 at 8.4 eV and 3.7 at 12.9 eV."]}, "run_times": {"this_property": ["HSE06 single point with band energies (24 atoms, 30 k-points, bands at 1 k-point): 32 s on 16 vCPUs (AMD EPYC).", "r²SCAN single point with independent-particle optics, 2 runs (24 atoms, 60 k-points): 26 s (1 k-point for the optics, 53 empty bands) and 8.2 min (77 empty bands) on 4 vCPUs (AMD EPYC).", "Together these used 43 vCPU-minutes."]}}